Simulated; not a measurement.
{"material": "MoTe₂ on PtSeTe", "family": "stacked monolayers of transition-metal dichalcogenides", "design": {"first": "PtSeTe", "second": "MoTe2"}, "what": "The band offsets of one monolayer on another. The barrier for an electron is the second sheet's conduction edge less the first's, and for a hole the first's valence edge less the second's. Where a sheet's two faces are of different elements, the one named last faces the other sheet. A polar sheet's free structure may be given either way up. No sheet's stability was tested. Structures are Cartesian, in Å.", "method": "Each free sheet is relaxed in r²SCAN+rVV10 within its structure type, after a rough relaxation in PBEsol. Its band edges against the vacuum are HSE06's, with r²SCAN's shift by spin–orbit coupling. A slightly strained common cell, relaxed in r²SCAN+rVV10, adds the dipole that joining makes. It stands for a twisted or incommensurate stack, on which the spacing and binding depend. The sheets' mixing of states and screening of each other are left out, as are excitons, and an alloy is one ordered cell. All is in VASP, without spin polarisation.", "check_against_measurements": {"summary": "Five measured barriers for electrons, all between dichalcogenides of Mo, W or Pt, were missed by 0.07 eV on average, and the difference between two that share a sheet by 0.13 eV, against 0.29 for predicting no change. Three are differences of excitons' energies that neglect their binding, so are probably too small (Baranowski 2017, Catanzaro 2023, Zhao 2024), one is converted from a valence offset (Li 2021, with Goryca 2019's gaps), and the only one from tunnelling spectra was missed by 0.26 eV (Zhang 2025). No polar sheet, no sheet of Zr, Hf or Pd, and no gap or binding energy was checked.", "properties": {"barrier for electrons": {"bar": "missed, with only five measured junctions and four independent changes, where it asks for six of each (their error in a change was 0.13 eV, against 0.29 for predicting none)", "least_change_taken_as_resolved": "0.3 eV"}}, "failed": {"barrier for holes": "an error in a change of 1.12 eV, against a bar of 0.35 and 1.07 for predicting no change, mostly through three doubtful measurements among nine"}}, "caution": "Some of these results are doubtful; see the notes after them.", "first": {"name": "PtSeTe", "formula": "PtTeSe", "structure_type": "octahedra, like CdI₂", "edges_against_the_facing_vacuum_eV": {"r2SCAN": {"valence": -4.976, "conduction": -3.849}, "HSE06": {"valence": -5.115, "conduction": -3.682}, "HSE06_with_spin_orbit_shift": {"valence": -4.844, "conduction": -3.713}}, "edges_in_this_cell's_zone": ["Γ", "0.82 Å⁻¹ from Γ"], "gap_eV": 1.131, "least_direct_gap_eV": 1.656, "vacuum_rise_from_far_to_facing_side_eV": -0.883, "before_relaxing": {"symbols": ["Se", "Pt", "Te"], "cell": [[3.6608, 0.0, 0.0], [-1.8304, 3.170346, 0.0], [0.0, 0.0, 17.188142]], "positions": [[-0.0, 2.113564, 7.0], [0.0, 0.0, 8.444454], [1.8304, 1.056782, 10.188142]]}, "relaxed": {"symbols": ["Se", "Pt", "Te"], "cell": [[3.832608, 0.0, 0.0], [-1.916304, 3.319136, 0.0], [0.0, 0.0, 16.727501]], "positions": [[-0.0, 2.212757, 7.0], [-0.0, 0.0, 8.309944], [1.916304, 1.106379, 9.727501]]}}, "second": {"name": "MoTe2", "formula": "MoTe2", "structure_type": "trigonal prisms, like MoS₂", "edges_against_the_facing_vacuum_eV": {"r2SCAN": {"valence": -5.036, "conduction": -3.867}, "HSE06": {"valence": -5.216, "conduction": -3.713}, "HSE06_with_spin_orbit_shift": {"valence": -5.084, "conduction": -3.716}}, "edges_in_this_cell's_zone": ["K", "K"], "gap_eV": 1.367, "least_direct_gap_eV": 1.367, "vacuum_rise_from_far_to_facing_side_eV": 0.0, "before_relaxing": {"symbols": ["Te", "Mo", "Te"], "cell": [[3.5894, 0.0, 0.0], [-1.7947, 3.108512, 0.0], [0.0, 0.0, 17.58497]], "positions": [[0.0, 2.072341, 7.0], [0.0, 0.0, 8.792485], [0.0, 2.072341, 10.58497]]}, "relaxed": {"symbols": ["Te", "Mo", "Te"], "cell": [[3.542262, 0.0, 0.0], [-1.771131, 3.067689, 0.0], [0.0, 0.0, 17.591053]], "positions": [[-0.0, 2.045126, 7.0], [-0.0, 0.0, 8.795526], [-0.0, 2.045126, 10.591053]]}}, "alignment": "type II, with electrons in MoTe₂ and holes in PtSeTe, 1.07 eV apart", "barriers_from_first_into_second_eV": {"electron": -0.065, "hole": 0.301}, "stack": {"principal_strains": [[0.0128, 0.0128], [-0.0123, -0.0123]], "spacing_A": 3.866, "rigid_binding_meV_per_A2": 15.65, "rise_of_second_sheet_by_the_dipole_eV": -0.062, "before_relaxing": {"symbols": ["Se", "Pt", "Te", "Se", "Pt", "Te", "Se", "Pt", "Te", "Se", "Pt", "Te", "Se", "Pt", "Te", "Se", "Pt", "Te", "Se", "Pt", "Te", "Se", "Pt", "Te", "Se", "Pt", "Te", "Se", "Pt", "Te", "Se", "Pt", "Te", "Se", "Pt", "Te", "Se", "Pt", "Te", "Te", "Mo", "Te", "Te", "Mo", "Te", "Te", "Mo", "Te", "Te", "Mo", "Te", "Te", "Mo", "Te", "Te", "Mo", "Te", "Te", "Mo", "Te", "Te", "Mo", "Te", "Te", "Mo", "Te", "Te", "Mo", "Te", "Te", "Mo", "Te", "Te", "Mo", "Te", "Te", "Mo", "Te", "Te", "Mo", "Te", "Te", "Mo", "Te", "Te", "Mo", "Te"], "cell": [[13.994953, 0.0, 0.0], [6.997476, 12.119985, 0.0], [0.0, 0.0, 23.900554]], "positions": [[12.38015, 9.633834, 7.0], [10.765348, 11.187678, 8.309944], [10.227081, 9.012296, 9.727501], [16.148022, 8.701528, 7.0], [14.53322, 10.255372, 8.309944], [13.994953, 8.07999, 9.727501], [5.920941, 7.769221, 7.0], [18.301092, 9.323065, 8.309944], [17.762825, 7.147683, 9.727501], [9.688813, 6.836915, 7.0], [8.074011, 8.390759, 8.309944], [7.535744, 6.215377, 9.727501], [13.456685, 5.904608, 7.0], [11.841883, 7.458452, 8.309944], [11.303616, 5.28307, 9.727501], [3.229604, 4.972302, 7.0], [15.609755, 6.526146, 8.309944], [15.071488, 4.350764, 9.727501], [6.997476, 4.039995, 7.0], [5.382674, 5.593839, 8.309944], [4.844407, 3.418457, 9.727501], [10.765348, 3.107689, 7.0], [9.150546, 4.661533, 8.309944], [8.612279, 2.486151, 9.727501], [14.53322, 2.175382, 7.0], [12.918418, 3.729226, 8.309944], [12.380151, 1.553844, 9.727501], [4.306139, 1.243076, 7.0], [2.691337, 2.79692, 8.309944], [2.15307, 0.621537, 9.727501], [8.074011, 0.310769, 7.0], [6.459209, 1.864613, 8.309944], [12.918418, 11.809216, 9.727501], [18.83936, 11.498447, 7.0], [10.227081, 0.932307, 8.309944], [16.68629, 10.876909, 9.727501], [8.612278, 10.566141, 7.0], [0.0, 0.0, 8.309944], [6.459209, 9.944603, 9.727501], [7.307476, 8.24999, 16.900554], [5.558107, 9.259989, 15.105028], [7.307476, 8.24999, 13.309501], [10.806215, 8.24999, 16.900554], [9.056845, 9.259989, 15.105028], [10.806215, 8.24999, 13.309501], [14.304953, 8.24999, 16.900554], [12.555584, 9.259989, 15.105028], [14.304953, 8.24999, 13.309501], [17.803691, 8.24999, 16.900554], [16.054322, 9.259989, 15.105028], [17.803691, 8.24999, 13.309501], [5.558107, 5.219994, 16.900554], [3.808738, 6.229992, 15.105028], [5.558107, 5.219994, 13.309501], [9.056846, 5.219994, 16.900554], [7.307476, 6.229992, 15.105028], [9.056846, 5.219994, 13.309501], [12.555584, 5.219994, 16.900554], [10.806215, 6.229992, 15.105028], [12.555584, 5.219994, 13.309501], [16.054322, 5.219994, 16.900554], [14.304953, 6.229992, 15.105028], [16.054322, 5.219994, 13.309501], [3.808738, 2.189997, 16.900554], [2.059369, 3.199996, 15.105028], [3.808738, 2.189997, 13.309501], [7.307477, 2.189997, 16.900554], [5.558107, 3.199996, 15.105028], [7.307477, 2.189997, 13.309501], [10.806215, 2.189997, 16.900554], [9.056846, 3.199996, 15.105028], [10.806215, 2.189997, 13.309501], [14.304953, 2.189997, 16.900554], [12.555584, 3.199996, 15.105028], [14.304953, 2.189997, 13.309501], [9.056845, 11.279986, 16.900554], [0.31, 0.17, 15.105028], [9.056845, 11.279986, 13.309501], [12.555584, 11.279986, 16.900554], [3.808738, 0.17, 15.105028], [12.555584, 11.279986, 13.309501], [16.054322, 11.279986, 16.900554], [7.307477, 0.17, 15.105028], [16.054322, 11.279986, 13.309501], [19.55306, 11.279986, 16.900554], [10.806215, 0.17, 15.105028], [19.55306, 11.279986, 13.309501]]}, "relaxed": {"symbols": ["Se", "Pt", "Te", "Se", "Pt", "Te", "Se", "Pt", "Te", "Se", "Pt", "Te", "Se", "Pt", "Te", "Se", "Pt", "Te", "Se", "Pt", "Te", "Se", "Pt", "Te", "Se", "Pt", "Te", "Se", "Pt", "Te", "Se", "Pt", "Te", "Se", "Pt", "Te", "Se", "Pt", "Te", "Te", "Mo", "Te", "Te", "Mo", "Te", "Te", "Mo", "Te", "Te", "Mo", "Te", "Te", "Mo", "Te", "Te", "Mo", "Te", "Te", "Mo", "Te", "Te", "Mo", "Te", "Te", "Mo", "Te", "Te", "Mo", "Te", "Te", "Mo", "Te", "Te", "Mo", "Te", "Te", "Mo", "Te", "Te", "Mo", "Te", "Te", "Mo", "Te", "Te", "Mo", "Te"], "cell": [[13.994953, 0.0, 0.0], [6.997476, 12.119985, 0.0], [0.0, 0.0, 24.174324]], "positions": [[12.378887, 9.633913, 7.001493], [10.763891, 11.189176, 8.290565], [10.223206, 9.01576, 9.677323], [16.148951, 8.70108, 7.001416], [14.533603, 10.255299, 8.287255], [13.991425, 8.078225, 9.670627], [5.923083, 7.768677, 7.000584], [18.30291, 9.321623, 8.290247], [17.764025, 7.140985, 9.678774], [9.687664, 6.835777, 7.001052], [8.072766, 8.390232, 8.290953], [7.53428, 6.21499, 9.684884], [13.45571, 5.903688, 7.001809], [11.840203, 7.45838, 8.288266], [11.296803, 5.284181, 9.680015], [3.230485, 4.973243, 7.001673], [15.609851, 6.524512, 8.289038], [15.068603, 4.349306, 9.680658], [6.997512, 4.040916, 7.0], [5.384219, 5.593097, 8.289374], [4.847844, 3.420883, 9.68317], [10.764155, 3.106218, 7.001819], [9.149544, 4.661751, 8.289685], [8.614909, 2.488777, 9.681598], [14.533366, 2.176157, 7.003231], [12.917578, 3.728532, 8.292804], [12.380308, 1.552649, 9.682955], [4.305451, 1.245608, 7.001745], [2.691803, 2.797192, 8.292655], [2.154052, 0.625292, 9.681835], [8.073762, 0.311448, 7.001906], [6.459946, 1.867059, 8.288906], [12.922406, 11.814866, 9.672962], [18.839651, 11.497435, 7.002708], [10.227796, 0.932987, 8.291643], [16.690799, 10.872669, 9.674637], [8.61274, 10.565437, 7.002425], [-0.000365, -0.000114, 8.292896], [6.460525, 9.941118, 9.682554], [7.307744, 8.249615, 17.170402], [5.560241, 9.261714, 15.357487], [7.309673, 8.24863, 13.539334], [10.805432, 8.248819, 17.172582], [9.05782, 9.258, 15.358099], [10.810938, 8.244002, 13.549635], [14.305513, 8.249632, 17.174324], [12.555565, 9.258214, 15.365107], [14.30849, 8.252174, 13.558441], [17.8052, 8.250381, 17.172119], [16.055783, 9.262171, 15.364247], [17.804512, 8.256516, 13.547319], [5.558546, 5.2204, 17.170169], [3.810488, 6.232398, 15.357903], [5.558254, 5.222306, 13.537688], [9.056388, 5.21955, 17.170341], [7.308282, 6.229617, 15.355187], [9.057608, 5.217742, 13.538619], [12.55571, 5.218967, 17.171769], [10.80736, 6.226627, 15.358935], [12.560618, 5.220083, 13.546054], [16.055376, 5.219822, 17.171494], [14.306971, 6.229354, 15.361791], [16.05853, 5.225055, 13.545082], [3.80825, 2.190662, 17.170995], [2.059214, 3.200709, 15.356495], [3.807216, 2.188558, 13.542099], [7.306765, 2.191232, 17.17138], [5.555821, 3.200995, 15.356587], [7.301127, 2.188712, 13.543491], [10.806009, 2.190536, 17.170762], [9.055166, 3.199203, 15.356436], [10.802623, 2.190539, 13.541666], [14.305036, 2.189975, 17.170402], [12.555906, 3.198796, 15.356594], [14.305963, 2.190473, 13.540439], [9.056093, 11.279786, 17.171186], [0.31024, 0.170072, 15.356043], [9.057597, 11.274828, 13.543748], [12.554499, 11.2805, 17.173698], [3.806476, 0.169597, 15.35975], [12.552513, 11.274865, 13.554956], [16.05454, 11.281309, 17.173347], [7.304471, 0.170782, 15.362607], [16.048228, 11.282774, 13.55347], [19.553557, 11.280577, 17.17095], [10.805809, 0.171323, 15.358789], [19.551003, 11.281742, 13.542486]]}}, "notes_on_the_results": {"warnings": ["One barrier is too near zero for this method to settle the type of alignment."]}, "run_times": ["r²SCAN+rVV10 relaxation of a free sheet in VASP, on 8×8 k-points (3 atoms): 278 s on 16 vCPUs (AMD EPYC).", "r²SCAN and HSE06 bands of a free sheet in VASP, on 12×12 k-points (3 atoms): 87 s on 16 vCPUs (Intel Xeon).", "r²SCAN bands of a free sheet with spin–orbit coupling in VASP, on 24×24 k-points (3 atoms): 518 s on 16 vCPUs (AMD EPYC).", "r²SCAN+rVV10 relaxation of a free sheet in VASP, on 9×9 k-points (3 atoms): 271 s on 16 vCPUs (Intel Xeon).", "r²SCAN and HSE06 bands of a free sheet in VASP, on 18×18 k-points (3 atoms): 262 s on 16 vCPUs (Intel Xeon).", "r²SCAN bands of a free sheet with spin–orbit coupling in VASP, on 36×36 k-points (3 atoms): 440 s on 16 vCPUs (Intel Xeon).", "r²SCAN+rVV10 search for the stack's spacing in VASP, on 2×2 k-points (87 atoms): 3,111 s on 60 vCPUs (AMD EPYC).", "r²SCAN+rVV10 relaxation of the stack in VASP, on 2×2 k-points (87 atoms): 2,467 s on 60 vCPUs (AMD EPYC).", "r²SCAN+rVV10 energy and dipole of the stack in VASP, on 2×2 k-points (87 atoms): 1,486 s on 60 vCPUs (AMD EPYC).", "r²SCAN+rVV10 energy and dipole of the stack's lower sheet in VASP, on 2×2 k-points (39 atoms): 536 s on 60 vCPUs (AMD EPYC).", "r²SCAN+rVV10 energy and dipole of the stack's upper sheet in VASP, on 2×2 k-points (48 atoms): 1,172 s on 60 vCPUs (AMD EPYC)."]}